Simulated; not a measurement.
{"formula": "Sn", "space_group": "I4_1/amd", "property": "dilute substitutional solute", "of": {"solute": "Ti"}, "method": {"name": "r²SCAN supercell, relaxed in a fixed cell and corrected for its strain", "program": "dft", "known_error": "In pure non-magnetic metals, plain r²SCAN missed 22 measured heats of solution by 0.13 eV on average and up to 0.5, 32 changes of volume by 0.6 Å³ and up to 3.8, with transition metals' the worst, and 18 bindings with a vacancy by 0.07 eV and up to 0.2, and all three heats at saturation were 0.3 to 0.7 eV too high."}, "notes": ["One atom of Ti took the place of one of Sn in a supercell of 48 atoms that repeats every 11.8 Å, and the atoms were relaxed in the fixed cell.", "No site between the atoms was calculated. Each relaxation kept its starting symmetry, so a lower form with less would have been missed. Zero-point motion and the entropy of vibrations are left out.", "The values leave out spin–orbit coupling.", "The remaining notes are on the crystal's structure and ground state.", "A real form can lie above another if it is made at high pressure or temperature. DFT can also misrank two forms, as r²SCAN puts rutile above anatase, and hcp Co above bcc.", "r²SCAN puts grey tin, the reference for Sn, about 0.1 eV per atom too far below white tin, the metal (against the real difference in Mehl et al., arXiv:2010.07168). So a metal's formation energy can be about 0.1 eV too high for each Sn atom, as our fit to measured intermetallics also finds, with a wide scatter. That changes its energy above the hull only where elemental Sn is a competing phase."], "caution": "Some of these results are doubtful; see the notes after them.", "values": {"replaces": "Sn", "heat_of_solution_from_its_element_eV": 0.7, "the_same_with_the_replaced_atom_put_in_its_reference_form_eV": 0.57, "heat_of_solution_at_saturation_eV": null, "change_of_volume_Å3_per_solute_atom": -8.6, "strongest_binding_with_a_neighbouring_vacancy_eV": -0.17}, "structure": {"origin_choice": 2, "cell": {"a": 5.881, "c": 3.19}, "sites": [["Sn", "4a", 0, 0.75, 0.125]], "relaxed_in": "r²SCAN", "starting_structure": "a measured one from the Crystallography Open Database"}, "ground_state": {"method": "r²SCAN", "program": "dft", "energy_above_hull_meV_per_atom": 126, "magnetic_order": "none"}, "notes_on_the_results": {"notes": ["Its heat of solution is 0.57 eV, counted from ω-Ti (space group P6/mmm, lower in r²SCAN than its usual form). At saturation the heat is 1.33 eV, with a chemical potential, counted from the element at 0 K, of −0.76 eV for Ti, in equilibrium with solid Ti₂Sn₃ from the Materials Project. The higher that is, the less dissolves. The heats in these notes put the replaced atom in its element's reference form, which by this method lies 126 meV per atom below the host. That lowers them by as much, or by more where a compound sets one. The heat at saturation isn't settled for this form of the host, and is only for information.", "Relaxing moves the nearest atoms: 6 Sn by 0.14 to 0.25 Å inwards. By the cell's stress and the host's bulk modulus, each atom of Ti would shrink the crystal by 8.6 Å³, or 31% of a mean atom's volume. The Ti has next to no moment.", "Its binding energy with a vacancy of Sn at 3.05 Å is −0.17 eV, so they repel. There the Ti moves 0.53 Å away from the empty site. With other neighbours it is −0.33 eV for Sn at 3.19 Å. Each is counted from the solute and the vacancy in cells of their own, with every cell corrected for its strain.", "With the vacancy, the cell has a net moment of 1.2 μB, which the real crystal may lack, and the binding energy is that of this magnetic state.", "The remaining notes are on the crystal's structure and ground state.", "Another structure of this formula, a measured one (COD 9008568) in space group Fd-3m, lies 126 meV per atom below the crystal."]}, "run_times": {"this_property": ["Choice of a supercell: 3 s on 16 vCPUs (Intel Xeon).", "r²SCAN single point, 3 runs (2 atoms, 3,000 k-points): 8 s each on 4 vCPUs (AMD EPYC), summing to 24 s.", "r²SCAN single point, 6 runs: from 65 s (48 atoms, 16 k-points, spin-polarised) to 2.0 min (47 atoms, 5×5×5 k-mesh) on 16 vCPUs (AMD EPYC), summing to 8.4 min.", "r²SCAN single point (47 atoms, 5×5×5 k-mesh, spin-polarised): 4.8 min on 32 vCPUs (AMD EPYC).", "r²SCAN relaxation in a fixed cell, 9 runs (16 k-points): from 32 s (48 atoms, 4 steps) to 1.9 min (47 atoms, spin-polarised, 5 steps) on 16 vCPUs (AMD EPYC), summing to 8.2 min.", "Together these used 7.0 vCPU-hours.", "Its runs, timed or not, include those on the perfect crystal, but not any shared ones behind its elements' energies and its competing phases."]}}